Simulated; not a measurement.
{"formula": "CdAl2Te4", "space_group": "I-4", "property": "band gap", "method": {"name": "HSE06, without phonons or spin–orbit coupling, but for the values that name the coupling", "program": "dft", "known_error": "In our tests on 150 semiconductors to which it gave 1 to 4 eV, HSE06 missed the measured gap by 0.3 eV on average, and was up to about 1 eV too narrow in ionic ones."}, "notes": ["The change that spin–orbit coupling makes to the gap is from HSE06 made self-consistent with it.", "In our tests on 16 gaps under 4 eV, HSE06 with the coupling was 0.2 eV narrower than measured on average, and it can be 1 eV narrower in an ionic crystal."], "structure": {"cell": {"a": 6.193, "c": 11.782}, "sites": [["Cd", "2a", 0, 0, 0], ["Al", "2b", 0, 0, 0.5], ["Al", "2c", 0, 0.5, 0.25], ["Te", "8g", 0.2261, 0.2455, 0.6378]], "relaxed_in": "r²SCAN+rVV10", "starting_structure": "a calculated one from the Materials Project"}, "values": {"band_gap_eV": 2.58, "gap_type": "direct", "valence_top_at": "Γ", "conduction_bottom_at": "Γ", "least_direct_gap_eV": 2.58, "band_gap_with_spin_orbit_eV": 2.28, "least_direct_gap_with_spin_orbit_eV": 2.28}, "ground_state": {"method": "r²SCAN+rVV10", "program": "dft", "energy_above_hull_meV_per_atom": 0, "band_gap_eV": 2.22, "band_gap_with_spin_orbit_eV": 1.96, "magnetic_order": "none"}, "run_times": {"this_property": ["HSE06 single point with band energies (7 atoms, 4×4×4 k-mesh, bands at 2 k-points): 23 s on 16 vCPUs (AMD EPYC).", "HSE06 single point (7 atoms, 16 k-points): 5 s on 16 vCPUs (AMD EPYC).", "HSE06+SOC single point (7 atoms, 16 k-points): 37 s on 16 vCPUs (Intel Xeon).", "Together these used 17 vCPU-minutes."]}}